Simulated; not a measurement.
{"formula": "KAu(IO3)4", "space_group": "C2", "property": "refractive index and optical absorption", "method": {"name": "r²SCAN by independent particles, moved to HSE06's gap, without excitons, local fields, phonons or spin–orbit coupling", "program": "dft", "known_error": "In our tests on 54 crystals with direct gaps over 1.2 eV, it missed the refractive index measured below the gap by 3% on average, while Abbe numbers were about a quarter too high, and absorption near the edge was often only half the measured."}, "notes": ["Local fields, which are strong in a molecule or a molecular ion, would lower the index most along its bonds, and can halve the birefringence. If p, d or f levels of Au and I form a band edge, spin–orbit coupling mixes them, which can brighten a weak or forbidden transition, though not one that parity forbids.", "The onsets share the error of HSE06's gap. In our tests on 150 semiconductors to which it gave 1 to 4 eV, HSE06 missed the measured gap by 0.3 eV on average, and was up to about 1 eV too narrow in ionic ones.", "Coordinates of k are in the reciprocal axes of the conventional cell.", "The remaining notes are on the crystal's structure and ground state.", "In our tests on compounds of Rh, Ir, Pd, Pt or Au with oxygen or a halogen, the gap in r²SCAN was typically 30 to 50% narrower than HSE06's, which may itself be too wide."], "values": {"refractive_index_at_long_wavelengths": 2.04, "electronic_permittivity": 4.17, "refractive_index_at_589_nm": 2.11, "refractive_index_at_589_nm_by_polarisation": {"along b": 1.98, "along a": 2.12, "perpendicular to the ab plane": 2.23}, "birefringence_at_long_wavelengths": 0.21, "birefringence_at_589_nm": 0.24, "abbe_number": 20, "onset_of_direct_absorption_at_1_per_μm_eV": 3.78, "onset_above_band_gap_eV": 0.03, "onset_of_direct_absorption_at_10_per_μm_eV": 3.93, "direct_absorption_at_589_nm_per_μm": 0, "efficiency_of_an_ideal_solar_cell_0.5_μm_thick_by_direct_absorption_percent": 0.3}, "structure": {"cell": {"a": 13.477, "b": 5.485, "c": 8.373, "beta": 108.96}, "sites": [["K", "2a", 0, -0.008, 0], ["Au", "2b", 0, 0.8187, 0.5], ["I", "4c", 0.1533, 0.506, 0.3423], ["I", "4c", 0.1786, 0.5553, 0.8341], ["O", "4c", 0.0263, 0.4297, 0.1983], ["O", "4c", 0.1029, 0.8366, 0.7308], ["O", "4c", 0.1177, 0.82, 0.4043], ["O", "4c", 0.15, 0.3466, 0.5291], ["O", "4c", 0.1984, 0.1473, 0.1888], ["O", "4c", 0.1962, 0.6819, 0.0409]], "relaxed_in": "r²SCAN", "starting_structure": "a calculated one from the Materials Project"}, "ground_state": {"method": "r²SCAN", "program": "dft", "energy_above_hull_meV_per_atom": 0, "magnetic_order": "none"}, "notes_on_the_results": {"notes": ["Every transition is moved up by 1.03 eV, which makes the least direct gap 3.78 eV, as in HSE06. The band gap in HSE06 is 3.74 eV, and without phonons nothing is absorbed between the two.", "The transition across r²SCAN's least direct gap, at the zone-boundary point k = (0.5, 0.5, 0), is weak: its Kane energy 2|p|²/m is 0.02 eV, as a mean over polarisations. The first transition at that point whose mean Kane energy is 1 eV or more lies 1.80 eV higher.", "The polarisations' onsets lie close together: their spread, from where one reaches 1 per μm to where all do, is 0.01 eV.", "Up to 11 eV, the mean ε₂, smoothed, has peaks of 1.5 at 4.0 eV, 1.9 at 4.5 eV, 5.2 at 5.4 eV and 5.3 at 6.8 eV."]}, "run_times": {"this_property": ["HSE06 single point with band energies (18 atoms, 36 k-points, bands at 5 k-points): 60 s on 16 vCPUs (AMD EPYC).", "r²SCAN single point with independent-particle optics, 2 runs (18 atoms, 60 k-points): 32 s (1 k-point for the optics, 31 empty bands) and 8.9 min (60 empty bands) on 4 vCPUs (AMD EPYC).", "Together these used 54 vCPU-minutes."]}}